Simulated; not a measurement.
{"formula": "BaLa2F8", "space_group": "C2/m", "property": "electronic permittivity and Born charges", "method": {"name": "HSE06 perturbation theory, with the ions held, on the structure from r²SCAN", "program": "dft", "known_error": "In our tests of HSE06 on 19 crystals without moments, the electronic permittivity was typically 2% from the measured one, and at worst 35% too low."}, "notes": ["The indices and the reflectance, at normal incidence, hold well below the gap and above the vibrations, and the polarisability is by Clausius and Mossotti's relation. A single permittivity is a mean over directions, and the single index and the reflectance follow from the mean electronic permittivity. The principal indices are listed lowest first, and the birefringence is their spread.", "Tensors have x along a and y in the plane of a and b, and a Born tensor is that of the atom at its site's listed position, with a row for each direction of the field. An element's sites are numbered in the structure's order.", "The structure's stability wasn't tested in HSE06.", "The remaining notes are on the crystal's structure and ground state.", "The gap of a halide in r²SCAN is typically 25 to 35% too narrow, by our tests."], "values": {"electronic_permittivity": 2.41, "refractive_index": 1.55, "principal_refractive_indices": [1.531, 1.556, 1.566], "birefringence": 0.036, "reflectance_below_the_gap": 0.047, "electronic_polarisability_Å3_per_formula_unit": 13.4, "electronic_permittivity_tensor": [[2.42, 0, -0.01], [0, 2.45, 0], [-0.01, 0, 2.35]], "born_charges_e": [{"site": "Ba", "mean": 2.68, "tensor": [[2.62, 0, 0.08], [0, 2.84, 0], [0.16, 0, 2.58]]}, {"site": "La", "mean": 3.93, "tensor": [[4.03, 0, -0.13], [0, 4.07, 0], [-0.18, 0, 3.7]]}, {"site": "F1", "mean": -1.34, "tensor": [[-0.77, 0, 0.25], [0, -1.22, 0], [0.26, 0, -2.02]]}, {"site": "F2", "mean": -1.31, "tensor": [[-1.12, 0, -0.3], [0, -1.72, 0], [-0.29, 0, -1.09]]}, {"site": "F3", "mean": -1.31, "tensor": [[-1.72, 0.09, 0.07], [0.11, -1.27, 0.04], [0.06, 0.05, -0.94]]}]}, "structure": {"cell": {"a": 7.348, "b": 11.025, "c": 4.44, "beta": 101.82}, "sites": [["Ba", "2a", 0, 0, 0], ["La", "4h", 0, 0.323, 0.5], ["F", "4g", 0, 0.2447, 0], ["F", "4i", 0.377, 0, 0.2043], ["F", "8j", 0.1862, 0.1358, 0.5663]], "relaxed_in": "r²SCAN", "starting_structure": "a calculated one, made by putting other elements into a structure from the Materials Project or the Crystallography Open Database and relaxing it with the learned potential PET-OMat"}, "ground_state": {"method": "r²SCAN", "program": "dft", "energy_above_hull_meV_per_atom": 39, "magnetic_order": "none"}, "run_times": {"this_property": ["HSE06 single point (11 atoms, 16 k-points): 10 s on 16 vCPUs (AMD EPYC).", "HSE06 DFPT permittivity and Born charges with their ground state (11 atoms, 16 k-points, further k-points of its own for the field's response): 35 s on 16 vCPUs (AMD EPYC).", "Together these used 12 vCPU-minutes."]}}